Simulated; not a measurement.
{"formula": "Tl2Ra2Cu2HgO8", "space_group": "I4mm", "property": "magnetic ordering temperature, exchange couplings and magnons", "method": {"name": "r²SCAN linear response, with a classical Monte Carlo", "program": "The DFT code and UppASD 6.0.2"}, "notes": ["The spins are turned slightly, with all the electrons free to relax, and the energy is mapped on E = −Σ J e·e over pairs of unit vectors, so a positive J favours parallel spins.", "The response leaves out the U with which the crystal was relaxed.", "The Curie–Weiss temperature is much rougher than an ordering temperature, and can have the wrong sign where couplings compete.", "A coupling's neighbours are the number of such pairs that an atom of its first site has, on average.", "With the same couplings, quantum spins S would have mean-field and Curie–Weiss temperatures (S + 1)/S times as large as these classical ones.", "An element's sites are numbered as they come in the structure.", "The values leave out spin–orbit coupling.", "The remaining notes are on the crystal's structure and ground state.", "One compound that might be among its lowest competing phases, Ra₈Cu₄Hg₄O₁₇ (structure by analogy, space group C2/m, with 33 atoms in its primitive cell), went uncalculated, so the energy above the hull may be too low.", "Nearly all the compounds of Ra from which the hull is built are copies of like elements' compounds, so a missing competing phase is likelier than usual.", "In our tests on ten oxides and oxychlorides of divalent Cu, the gap in r²SCAN with a U missed measured ones by 0.4 eV on average, and was from 1.0 too narrow to 0.4 too wide.", "r²SCAN+U can choose the wrong magnetic order, or give one to a crystal that really has none.", "Where Cu is beyond divalent, the gap and the moments can be false: r²SCAN with a U gave both to LaCuO₃, whose films are paramagnetic metals (Wang et al., arXiv:2504.07369, 2025)."], "caution": "Some of these results are doubtful; see the notes after them.", "structure": {"cell": {"a": 3.908, "c": 29.677}, "sites": [["Tl", "2a", 0, 0, 0], ["Tl", "2a", 0, 0, 0.2831], ["Ra", "2a", 0, 0, 0.1262], ["Ra", "2a", 0, 0, 0.8738], ["Cu", "2a", 0, 0, 0.4468], ["Cu", "2a", 0, 0, 0.5543], ["Hg", "2a", 0, 0, 0.7102], ["O", "2a", 0, 0, 0.2163], ["O", "2a", 0, 0, 0.3518], ["O", "2a", 0, 0, 0.6404], ["O", "2a", 0, 0, 0.7808], ["O", "4b", 0, 0.5, 0.0471], ["O", "4b", 0, 0.5, 0.4496]], "relaxed_in": "r²SCAN+U (U = 3 eV on Cu)", "starting_structure": "a guess, made by putting other elements into another crystal's structure, with its cell estimated from like compounds, by learned potentials and a fit to DFT's volumes"}, "values": {"neel_temperature_K": 238, "mean_field_temperature_K": 414, "curie_weiss_temperature_K": -326, "model_keeps_the_order": true, "magnon_bandwidth_meV": 477, "fastest_magnon_speed_km_per_s": 140, "mean_spins_with_what_they_induce_μB": {"Cu1": 0.62, "Cu2": 0.66}, "chief_couplings": [{"pair": "Cu1–Cu2", "distance_Å": 3.19, "neighbours": 1, "spins": "opposed", "J_meV": -2.5}, {"pair": "Cu1–Cu1", "distance_Å": 3.91, "neighbours": 4, "spins": "opposed", "J_meV": -21.2}, {"pair": "Cu1–Cu1", "distance_Å": 5.53, "neighbours": 4, "spins": "parallel", "J_meV": 6.0}, {"pair": "Cu1–Cu1", "distance_Å": 7.82, "neighbours": 4, "spins": "parallel", "J_meV": -3.9}, {"pair": "Cu2–Cu2", "distance_Å": 3.91, "neighbours": 4, "spins": "opposed", "J_meV": -19.2}, {"pair": "Cu2–Cu2", "distance_Å": 5.53, "neighbours": 4, "spins": "parallel", "J_meV": 4.1}, {"pair": "Cu2–Cu2", "distance_Å": 7.82, "neighbours": 4, "spins": "parallel", "J_meV": -3.8}]}, "ground_state": {"method": "r²SCAN+U", "program": "dft", "energy_above_hull_meV_per_atom": 42, "magnetic_order": "antiferromagnetic"}, "notes_on_the_results": {"notes": ["In this calculation it is an insulator, with a gap of 0.23 eV. That is judged on a k-mesh, between whose points so narrow a gap may close.", "All of one atom's couplings add up to: Cu1 +112, Cu2 +94.6 meV. In such a sum each counts as positive where it favours this order. The model fades them out between 7 and 14 Å, and each sum is of the faded ones, though the chief couplings are given whole. In the model, parallel spins lie 94 meV per spin above this order, with the structure held.", "In the model this order is stable against every small turn, so no spiral, canting or other order lies lower.", "In one direction its order has next to no stiffness, since its layers or chains are hardly coupled or since couplings cancel, and a lone layer or chain of such spins never quite orders. So the Monte Carlo's figure is only an estimate: the temperature at which the order spreads across the finite sample that was simulated, or across one of its layers. Whether and where the real crystal orders would depend on its anisotropy and on quantum fluctuations, which are left out.", "The magnons are from linear spin-wave theory without anisotropy. The long waves' speed in the slowest direction couldn't be settled. The highest magnons lie above this calculation's gap of about 0.23 eV, though the theory assumes that they lie far below the electrons' own excitations. So their bandwidth may be far too high.", "The response is on a k-mesh of 72 points, with a smearing of 0.05 eV.", "On Cu, r²SCAN's magnons are probably too high, as Sr₂CuO₂Cl₂'s are by nearly half.", "The remaining notes are on the crystal's structure and ground state.", "The ground state's band edges weren't searched for again with spin–orbit coupling, so its gap with that may be too wide."]}, "run_times": {"this_property": ["r²SCAN single point (30 atoms, 30 k-points, spin-polarised, light settings): 43 s on 16 vCPUs (Intel Xeon).", "r²SCAN single point with exchange couplings (30 atoms, 72 k-points, spin-polarised): 6.3 min on 16 vCPUs (Intel Xeon).", "UppASD, classical Heisenberg Monte Carlo temperature scan with the model's ground state and spin waves (4 spins and 170 couplings per cell, supercells of some thousands of spins): 3.2 min on 2 vCPUs (AMD EPYC).", "Together these used 2.0 vCPU-hours."]}}